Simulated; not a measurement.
{"formula": "Sm2ThS5", "space_group": "Pnma", "property": "band gap under pressure", "method": {"name": "r²SCAN, from cells of slightly less and more volume with the shape and atoms relaxed, at 0 K", "program": "our DFT code", "known_error": "In our tests of r²SCAN on nine mostly stiff crystals without moments, the gap's dE/d ln V was on average 1.0 eV from the measured one and its dE/dP 7 meV per GPa, though a soft crystal's error per GPa can be many times that; none of those tests used our PAW files with 4f in the core."}, "notes": ["The slopes leave out spin–orbit coupling, which can change them.", "The remaining notes are on the crystal's structure and ground state.", "Sm is calculated as trivalent, with its 4f electrons held in the core, so their moment and levels are left out. Its PAW file is pslibrary's, regenerated with an added f projector that was set by agreement with VASP.", "Sm's empty 4f level may really lie below the conduction band, and narrow the gap.", "The gap in r²SCAN is typically 20 to 30% too narrow, by our tests.", "The ground state's values with spin–orbit coupling are our DFT code's without it, plus the changes that VASP finds in r²SCAN, since our DFT code can't add it with our PAW files that hold 4f electrons in the core."], "caution": "Some of these results are doubtful; see the notes after them.", "values": {"gap_slope_with_pressure_meV_per_GPa": null, "gap_slope_with_log_volume_eV": null, "least_direct_gap_slope_with_log_volume_eV": null, "hydrostatic_bulk_modulus_GPa": 76.6}, "structure": {"cell": {"a": 12.027, "b": 8.163, "c": 7.53}, "sites": [["Sm", "8d", 0.1791, 0.0013, 0.0139], ["Th", "4c", 0.4911, 0.25, 0.0777], ["S", "4c", 0.2179, 0.25, 0.2958], ["S", "4c", 0.3145, 0.25, 0.8246], ["S", "4c", 0.4993, 0.25, 0.4613], ["S", "8d", 0.1034, 0.0435, 0.6603]], "relaxed_in": "r²SCAN", "starting_structure": "a calculated one from the Materials Project"}, "ground_state": {"method": "r²SCAN", "program": "our DFT code", "energy_above_hull_meV_per_atom": 9, "band_gap_eV": 1.8, "band_gap_with_spin_orbit_eV": 1.71, "magnetic_order_without_4f_moments": "none"}, "notes_on_the_results": {"notes": ["With 2% less and more volume (steps of 0.02 in ln V), and the shape and atoms relaxed, the pressure changes by +1.60 and −1.46 GPa, which is a bulk modulus of 76.6 GPa. Each 1% of volume changes a by 0.40%, b by 0.26% and c by 0.34%.", "The r²SCAN gap changes by −40 meV when squeezed and by +30 meV when stretched. Those make no single slope. The squeezed side alone gives a dE/d ln V of 1.99 eV and the stretched side 1.48, and neither counts as a result.", "The least direct gap changes by −40 meV when squeezed and by +30 meV when stretched. Those make no single slope. The squeezed side alone gives a dE/d ln V of 1.99 eV and the stretched side 1.48, and neither counts as a result."]}, "run_times": {"this_property": ["Our DFT code, r²SCAN relaxation in a fixed cell, 6 runs (32 atoms, 75 k-points): from 17 s (1 step) to 1.7 min (5 steps) on 16 vCPUs, summing to 7.6 min.", "Our DFT code, r²SCAN single point with band energies, 3 runs (32 atoms, 18 k-points, bands at 19 k-points): 30 to 40 s each on 16 vCPUs (Intel Xeon), summing to 1.7 min.", "Together these used 2.5 vCPU-hours."]}}